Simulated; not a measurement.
{"material": "amorphous Al₅₀Ta₅₀ oxide", "family": "optical oxide films and glasses", "design": {"base": "Ta", "second": "Al", "second_percent": 50, "third": null, "third_percent": 0, "fourth": null, "fourth_percent": 0}, "nominal_atomic_percent": {"Al": 16.67, "O": 66.67, "Ta": 16.67}, "method": "One cell of this glass, which learned potentials quenched from the melt and DFT then relaxed. One cell's values scatter about the glass's. Springs kept the hot anions from pairing. So fast a quench leaves more disorder than a real glass has, and the composition may really crystallise or unmix. VASP then calculated the cells in r²SCAN+rVV10 at one k-point, without spin. A cell counts as relaxed if no force is over 0.15 eV/Å. A learned potential proposes how the ions follow a strain or a field, and directions in which it slides are pinned. That can leave one cell's modulus a fifth too high. The moduli are Voigt's averages, an upper bound. Neighbours are counted within 1.32 times the cation's usual distance to its three nearest anions, and their means are over the cations. The mean bond length averages each kind of bond's median. The formation energy is from the elements' crystals and molecules, whose runs had their own cutoff and k-meshes, with no correction. The electrons' responses are plain r²SCAN's. The spectrum is of independent electrons on a finer mesh, with the empty bands raised by HSE06's shift. Tauc's line is fitted where α is 30,000 to 200,000 per cm, and no gap is given where it ends well below the cells' lowest transitions. The index is at 633 nm, from ε∞ in a finite field, with that spectrum's dispersion.", "check_against_measurements": {"summary": "Against measurements on dense films and bulk glasses of oxides and oxynitrides, this method's mean error, and its root-mean-square error in a change, were: density 1% low and 5% (45 cases); Young's modulus 18% low and 21% (29 cases); index 1% high and 3% (34 cases); dielectric constant κ 3% low and 37% (76 cases); Tauc gap 13% low and 23% (31 cases, and 1 with no value). Over amorphous materials of all sorts, they were 1% high and 2% for 50 bond lengths, and 1% high and 13% for 53 coordination numbers. No formation energy or thermal conductivity was compared.", "properties": {"density": {"bar": "met", "least_change_taken_as_resolved": "12%"}, "Young's modulus": {"bar": "missed, with an error in a change of 21% (23% among films), against a bar of 11% and 64% for predicting no change", "least_change_taken_as_resolved": "26%"}, "refractive index": {"bar": "missed, with an error in a change of 4.1% among films, against a bar of 3.5% and 19% for predicting no change", "least_change_taken_as_resolved": "7%"}, "dielectric constant κ": {"bar": "missed, with an error in a change of 37% (45% among films), against a bar of 15% and 90% for predicting no change", "least_change_taken_as_resolved": "57%"}, "Tauc gap": {"bar": "missed, with an error in a change of 23%, against a bar of 9% and 39% for predicting no change", "least_change_taken_as_resolved": "26%"}, "mean bond length": {"bar": "missed, with an error in a change of 2.7% among films, against a bar of 2% and 22% for predicting no change", "least_change_taken_as_resolved": "4%"}, "mean coordination number": {"bar": "missed, with an error in a change of 13% (15% among films), against a bar of 10% and 69% for predicting no change", "least_change_taken_as_resolved": "17%"}}}, "atoms_in_the_cell": {"Al": 17, "O": 68, "Ta": 17}, "density_g_per_cm3": 5.582, "youngs_modulus_gpa": 94.517, "mean_coordination": 5.059, "mean_bond_length_angstrom": 1.896, "formation_energy_ev_per_atom": -3.091, "static_dielectric_constant": 10.241, "refractive_index": 1.842, "tauc_gap_ev": 4.962, "bulk_modulus_gpa": 72.759, "shear_modulus_gpa": 36.82, "electronic_dielectric_constant": 3.292, "hse06_gap_between_levels_at_gamma_ev": 4.808, "failures": [], "structure_from_the_learned_potential": {"cubic_cell_side_angstrom": 11.137, "positions_angstrom": {"Al": [[6.823, 4.04, 5.062], [4.29, 4.879, 10.563], [0.347, 9.779, 5.985], [1.387, 3.424, 10.702], [5.28, 4.44, 7.824], [7.191, 9.994, 3.901], [1.531, 2.999, 2.727], [8.781, 0.829, 1.688], [7.272, 0.607, 10.061], [7.95, 2.828, 7.776], [0.426, 0.655, 4.256], [8.312, 3.967, 2.36], [4.152, 7.384, 8.278], [2.131, 6.395, 9.897], [10.079, 9.413, 2.809], [5.547, 0.355, 1.201], [10.997, 6.056, 2.989]], "O": [[3.936, 8.045, 1.304], [7.623, 10.716, 5.522], [2.37, 5.525, 5.282], [5.226, 8.73, 8.6], [10.836, 10.157, 4.194], [1.308, 9.787, 1.77], [1.576, 7.34, 0.171], [3.734, 4.064, 7.036], [7.682, 2.248, 9.475], [3.551, 0.936, 8.438], [7.304, 0.633, 0.759], [9.686, 10.294, 1.302], [9.265, 3.856, 8.576], [0.192, 4.211, 2.771], [6.827, 10.955, 8.34], [7.312, 8.276, 6.622], [5.999, 8.818, 4.564], [1.772, 2.429, 0.914], [1.262, 0.032, 10.535], [6.796, 4.31, 3.126], [1.242, 2.893, 9.003], [4.847, 4.758, 1.084], [9.935, 9.837, 6.845], [3.173, 3.577, 3.057], [1.41, 0.096, 5.559], [6.938, 5.869, 5.254], [1.482, 10.299, 7.663], [3.684, 0.141, 1.235], [6.455, 7.2, 2.223], [8.914, 11.05, 9.945], [8.592, 1.615, 6.741], [6.692, 2.226, 4.723], [2.479, 4.755, 10.725], [5.412, 6.226, 7.492], [3.516, 1.824, 5.612], [5.246, 4.0, 9.469], [8.483, 7.922, 0.384], [8.303, 0.108, 3.303], [4.949, 4.099, 4.628], [10.446, 7.701, 2.362], [3.848, 7.711, 6.433], [10.637, 5.746, 4.681], [3.403, 9.897, 9.927], [0.07, 3.937, 6.608], [10.342, 1.797, 4.682], [4.62, 6.844, 4.202], [5.347, 1.998, 1.935], [8.061, 4.125, 0.603], [1.596, 6.743, 3.036], [4.364, 10.395, 6.734], [3.939, 6.41, 9.743], [1.198, 8.27, 5.665], [1.391, 3.056, 4.634], [3.134, 8.738, 3.588], [8.466, 8.787, 8.941], [5.541, 0.175, 10.447], [5.851, 10.075, 2.475], [9.138, 5.584, 2.456], [0.84, 5.798, 8.795], [8.759, 2.344, 2.734], [11.077, 8.927, 9.946], [10.824, 4.07, 10.579], [1.176, 1.175, 2.795], [9.717, 1.799, 0.404], [8.74, 3.713, 4.957], [2.334, 7.868, 8.712], [8.41, 8.723, 3.322], [6.693, 3.763, 6.968]], "Ta": [[9.366, 9.366, 10.485], [3.204, 3.746, 5.294], [8.341, 1.469, 4.819], [9.08, 3.18, 10.573], [10.661, 3.892, 4.804], [1.664, 9.556, 9.332], [2.105, 8.076, 1.77], [2.643, 7.343, 4.997], [0.064, 4.196, 8.43], [5.897, 7.206, 5.841], [8.311, 7.263, 2.087], [4.86, 10.527, 8.802], [4.988, 8.308, 2.917], [2.994, 0.45, 6.731], [5.051, 3.678, 2.548], [8.114, 9.818, 7.268], [1.914, 0.403, 1.087]]}}, "structure_relaxed_by_dft": {"cubic_cell_side_angstrom": 11.121, "positions_angstrom": {"Al": [[6.833, 4.046, 5.072], [4.277, 4.877, 10.568], [0.365, 9.761, 5.969], [1.379, 3.439, 10.695], [5.265, 4.419, 7.83], [7.17, 9.974, 3.879], [1.537, 2.981, 2.722], [8.78, 0.849, 1.691], [7.248, 0.615, 10.06], [7.938, 2.797, 7.761], [0.425, 0.663, 4.254], [8.312, 3.967, 2.323], [4.145, 7.364, 8.258], [2.124, 6.404, 9.886], [10.074, 9.406, 2.795], [5.531, 0.361, 1.21], [10.98, 6.036, 2.985]], "O": [[3.902, 8.038, 1.285], [7.59, 10.693, 5.495], [2.357, 5.484, 5.266], [5.207, 8.71, 8.608], [10.803, 10.148, 4.194], [1.274, 9.787, 1.773], [1.548, 7.337, 0.169], [3.729, 4.028, 7.03], [7.644, 2.251, 9.462], [3.555, 0.929, 8.401], [7.296, 0.66, 0.769], [9.67, 10.306, 1.301], [9.266, 3.805, 8.532], [0.217, 4.204, 2.78], [6.797, 10.958, 8.344], [7.292, 8.31, 6.628], [5.983, 8.797, 4.54], [1.78, 2.437, 0.913], [1.223, 0.055, 10.504], [6.825, 4.311, 3.138], [1.256, 2.904, 8.998], [4.835, 4.785, 1.111], [9.938, 9.835, 6.824], [3.179, 3.55, 3.073], [1.453, 0.065, 5.502], [6.954, 5.873, 5.259], [1.478, 10.303, 7.632], [3.673, 0.155, 1.252], [6.449, 7.187, 2.209], [8.897, 11.06, 9.908], [8.538, 1.502, 6.787], [6.682, 2.231, 4.718], [2.468, 4.772, 10.746], [5.407, 6.196, 7.482], [3.571, 1.794, 5.565], [5.215, 3.969, 9.476], [8.473, 7.924, 0.378], [8.266, 0.129, 3.291], [4.958, 4.115, 4.63], [10.447, 7.695, 2.367], [3.851, 7.682, 6.418], [10.581, 5.726, 4.669], [3.378, 9.913, 9.937], [0.126, 3.942, 6.591], [10.32, 1.774, 4.737], [4.606, 6.83, 4.18], [5.354, 2.008, 1.935], [8.026, 4.116, 0.582], [1.597, 6.714, 3.046], [4.388, 10.345, 6.715], [3.928, 6.389, 9.716], [1.205, 8.246, 5.649], [1.39, 2.99, 4.622], [3.119, 8.725, 3.57], [8.446, 8.786, 8.921], [5.533, 0.149, 10.46], [5.837, 10.069, 2.465], [9.156, 5.562, 2.424], [0.833, 5.818, 8.789], [8.795, 2.366, 2.752], [11.055, 8.917, 9.921], [10.803, 4.082, 10.556], [1.118, 1.175, 2.764], [9.715, 1.807, 0.407], [8.729, 3.666, 5.048], [2.34, 7.876, 8.693], [8.404, 8.724, 3.297], [6.679, 3.741, 6.967]], "Ta": [[9.347, 9.372, 10.464], [3.206, 3.712, 5.279], [8.321, 1.451, 4.825], [9.06, 3.172, 10.54], [10.654, 3.873, 4.806], [1.65, 9.56, 9.31], [2.071, 8.071, 1.776], [2.643, 7.305, 4.968], [0.077, 4.206, 8.416], [5.901, 7.21, 5.844], [8.308, 7.248, 2.076], [4.845, 10.512, 8.798], [4.974, 8.296, 2.886], [3.022, 0.426, 6.683], [5.063, 3.687, 2.563], [8.117, 9.859, 7.263], [1.897, 0.415, 1.073]]}}, "run_times": ["melt and quench on the learned potential PET-MAD-S 1.6 (with VASP's single points, to correct its pressure), 5 runs (102 atoms): 3,236 to 5,964 s each on 4 vCPUs (AMD EPYC, Intel Xeon).", "r²SCAN+rVV10 relaxation in VASP, 6 runs (102 atoms): 278 to 3,639 s each on 16 vCPUs (AMD EPYC, Intel Xeon).", "r²SCAN response to a field in VASP, 4 runs (102 atoms): 949 to 2,252 s each on 16 vCPUs (AMD EPYC, Intel Xeon).", "r²SCAN response to a field in VASP (again, by damped steps, as the Born charges had missed their sum rule), 2 runs (102 atoms): 1,532 to 3,707 s each on 16 vCPUs (AMD EPYC, Intel Xeon).", "r²SCAN+rVV10 force constants in VASP, 4 runs (102 atoms): 444 to 762 s each on 16 vCPUs (AMD EPYC, Intel Xeon).", "r²SCAN+rVV10 elastic constants in VASP, 6 runs (102 atoms): 669 to 1,318 s each on 16 vCPUs (AMD EPYC, Intel Xeon).", "HSE06 levels in VASP, 4 runs (102 atoms): 166 to 359 s each on 16 vCPUs (AMD EPYC, Intel Xeon).", "r²SCAN optical spectrum in VASP, 4 runs (102 atoms): 532 to 1,013 s each on 16 vCPUs (AMD EPYC, Intel Xeon).", "melt and quench on the learned potential PET-MAD-S 1.6 (102 atoms): 5,480 s on 4 vCPUs (Intel Xeon)."]}